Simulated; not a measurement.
{"formula": "KTlAgBr5", "space_group": "C2/c", "property": "electric field gradients and quadrupole couplings", "method": {"name": "r²SCAN+rVV10", "program": "dft", "known_error": "In our tests on 74 crystals, 83 quadrupole couplings of various elements lay typically 10% from the measured ones, and within 25% four times in five, though small ones can be far off."}, "notes": ["The gradients are for atoms at rest. Vzz is the tensor's principal value of largest size. A coupling is the size of eQVzz/h, for the isotope's tabulated quadrupole moment Q (Stone, IAEA, INDC(NDS)-0833, 2021). A site's number counts its element's sites in the structure's order.", "Spin–orbit coupling is left out, which can move the gradients at and beside Tl. In our tests it moved some heavy elements' by next to nothing, and Bi's in Bi₂Se₃ by over half.", "We haven't compared a gradient at Tl with measurement, so the known error doesn't cover it.", "The remaining notes are on the crystal's structure and ground state.", "r²SCAN+rVV10 puts Cu's and Ag's filled d levels too high, so such a compound's gap is typically 1 to 2 eV too narrow, and can close."], "values": {"sites": {"K": {"Vzz_1e21_V_per_m2": 1.23, "asymmetry": 0.45, "isotope": "39K", "quadrupole_coupling_size_MHz": 1.8, "highest_NQR_line_MHz": 0.927}, "Tl": {"Vzz_1e21_V_per_m2": 5.53, "asymmetry": 0.74}, "Ag": {"Vzz_1e21_V_per_m2": -11.2, "asymmetry": 0.05}, "Br1": {"Vzz_1e21_V_per_m2": 22.1, "asymmetry": 0.52, "Vzz_axis": "along c", "isotope": "79Br", "quadrupole_coupling_size_MHz": 165, "highest_NQR_line_MHz": 86.0}, "Br2": {"Vzz_1e21_V_per_m2": 40.6, "asymmetry": 0.04, "Vzz_axis": "towards a neighbouring Tl", "isotope": "79Br", "quadrupole_coupling_size_MHz": 303, "highest_NQR_line_MHz": 152}, "Br3": {"Vzz_1e21_V_per_m2": 41.9, "asymmetry": 0.03, "Vzz_axis": "towards a neighbouring Tl", "isotope": "79Br", "quadrupole_coupling_size_MHz": 313, "highest_NQR_line_MHz": 156}}}, "structure": {"cell": {"a": 9.596, "b": 12.728, "c": 9.489, "beta": 111.26}, "sites": [["K", "4e", 0, 0.3348, 0.25], ["Tl", "4e", 0, 0.6634, 0.25], ["Ag", "4a", 0, 0, 0], ["Br", "4e", 0, 0.0821, 0.25], ["Br", "8f", 0.1289, 0.2158, 0.6126], ["Br", "8f", 0.1831, 0.4519, 0.9655]], "relaxed_in": "r²SCAN+rVV10", "starting_structure": "a calculated one from the Alexandria database"}, "ground_state": {"method": "r²SCAN+rVV10", "program": "dft", "energy_above_hull_meV_per_atom": 42, "magnetic_order": "none"}, "notes_on_the_results": {"notes": ["By Löwdin's projections, Br1's p orbital along the axis of Vzz holds 1.74 electrons, and the two across it 1.92 each on average; Br2's p orbital along the axis of Vzz holds 1.55 electrons, and the two across it 1.92 each on average; Br3's p orbital along the axis of Vzz holds 1.54 electrons, and the two across it 1.92 each on average. These counts move charge from anions to cations, so they compare only between sites with like neighbours, and to about 0.03 electron. In our tests such counts followed large changes of a gradient, but not always those of about 10%."]}, "run_times": {"this_property": ["r²SCAN+rVV10 single point with electric field gradients (16 atoms, 84 k-points): 42 s on 16 vCPUs (Intel Xeon).", "r²SCAN+rVV10 single point (16 atoms, 84 k-points): 25 s on 16 vCPUs (Intel Xeon).", "Together these used 18 vCPU-minutes."]}}